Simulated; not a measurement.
{"formula": "ScPt3", "space_group": "Pm-3m", "property": "relaxed structure and ground state", "method": {"name": "BEEF-vdW", "program": "VASP 6.6.1", "in_general": "The crystal is relaxed with density functional theory in VASP, a plane-wave PAW code, using BEEF-vdW, a nonlocal van der Waals functional that was trained on molecules, solids and surfaces, with spin. DFT starts from a learned potential's guess (PET-MAD or PET-OMat) where that lies near the starting structure, and from the starting structure too where the guess goes far. A few collinear magnetic orders are tried wherever a moment survives, and the relaxation keeps the starting symmetry unless such an order lowers it. All this is at 0 K, for perfectly ordered crystals, without zero-point energy, spin–orbit coupling or a Hubbard U. VASP gives the energies, forces and stresses, and our own optimiser moves the atoms and the cell, with the stress corrected for the finite cutoff."}, "values": {"volume_Å3_per_atom": 16.34, "density_g_per_cm3": 16.01, "formation_energy_eV_per_atom": -1.028, "band_gap_eV": 0.0, "magnetic_order": "none"}, "structure": {"cell": {"a": 4.028}, "sites": [["Sc", "1a", 0, 0, 0], ["Pt", "3c", 0, 0.5, 0.5]], "relaxed_in": "BEEF-vdW", "starting_structure": "a measured one from the Crystallography Open Database", "before_relaxation": {"space_group": "Pm-3m", "cell": {"a": 3.954}, "sites": [["Sc", "1a", 0, 0, 0], ["Pt", "3c", 0, 0.5, 0.5]]}}, "measured": ["Measured at an unlisted temperature: a = 3.954 Å (Bronger, Journal of the Less-Common Metals 12, 63, 1967; COD 1523300). The relaxed volume is 5.7% larger."], "notes_on_the_results": {"notes": ["Relaxed ScPt₃: space group Pm-3m, 4 atoms in the primitive cell, 16.34 Å³ per atom, 16.01 g/cm³", "Neighbours: Sc has 12 Pt at 2.85 Å [cuboctahedron]. Pt has 4 Sc at 2.85 Å and 8 Pt at 2.85 Å [cuboctahedron].", "Formation energy: −1.028 eV per atom, from hcp Sc (space group P6_3/mmc, ferromagnetic in BEEF-vdW, unlike the real metal) and fcc Pt (space group Fm-3m, ferromagnetic in BEEF-vdW, unlike the real metal).", "Magnetism: no moments. No lower state came from starting with parallel or opposed spins.", "Band gap (BEEF-vdW): none, so it is a metal. The density of states at the Fermi level, averaged over about 0.1 eV, is 0.83 per eV per atom."]}, "run_times": {"this_calculation": ["VASP, BEEF-vdW single point, 10 runs (light settings): from 21 s (4 atoms, 5×5×5 k-mesh, spin-polarised) to 2.0 min (8 atoms, 216 k-points, spin-polarised) on 16 vCPUs, summing to 9.0 min.", "The learned potential PET-OMat, finite-difference Hessian to precondition DFT's relaxation, 2 runs (4 atoms): 10 to 11 s each on 4 vCPUs (AMD EPYC).", "VASP, BEEF-vdW relaxation, 2 runs (4 atoms, 3 steps): 62 s (500 k-points) and 1.9 min (13×13×13 k-mesh) on 16 vCPUs (AMD EPYC).", "VASP, BEEF-vdW single point with band energies (4 atoms, 686 k-points, bands at 78 k-points): 33 s on 16 vCPUs (Intel Xeon).", "Together these used 3.4 vCPU-hours."]}}